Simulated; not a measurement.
{"film": "amorphous In–Ga oxide (In:Ga = 1:5)", "defect": "one H in an oxygen vacancy", "method": "Plane-wave PAW DFT in VASP 6.6.1, with the potentials In_d, Ga_d_GW, Zn, O and H, at 450 eV, in a periodic amorphous cell of about 72 metal atoms, made self-consistent at the one k-point (¼, ¼, ¼). Each run begins with a rough one in PBEsol, which in a charged cell gives a BRMIX warning, as it starts from neutral atoms. Every run is a single point at a structure that r²SCAN relaxed in our DFT code, in a cell that a learned potential had quenched. A defect's structure is a minimum from a search about one site. It needn't be the lowest there, nor its charge the stable one. The cell has one defect for about 100 O, and a uniform background cancels any charge. Its O are matched to the perfect film's by the least movement, which also names any vacant site, and a distance from the defect is from the nearest of that site and its H. r²SCAN and LAK are meta-GGAs, and HSE06 is a screened hybrid. A hyperfine coupling, as ESR or ENDOR sees it, is between the cell's one unpaired electron and a nucleus, with the atoms at rest, scalar relativity and no spin–orbit coupling. It has an isotropic (Fermi contact) part and a dipolar one, and its principal values include both. The core's polarisation is included for O, and left out for the metals. The nuclear g-factors are 5.586 for ¹H, −0.758 for ¹⁷O, 1.231 for ¹¹⁵In, 1.344 for ⁶⁹Ga and 0.350 for ⁶⁷Zn, from PySCF's table. An atom's spin is that within its own sphere, so the atoms' spins add up to less than one, and H's small sphere holds only about 37% of a neutral H atom's. The spread is the share of the atoms over which the spin lies, by the participation ratio of their spins' sizes. The pattern's standard deviation is that in field of all the ESR lines together, resolved splittings included, from the couplings of all the cell's In, Ga and H, taken as those isotopes, over all directions, at a g of 2 and in a much greater field. It isn't one line's width, and where one nucleus gives most of it, ESR may see separate lines. In, Ga and Zn count as bonded to O within 2.65, 2.35 and 2.5 Å, and to H within 2.45, 2.2 and 2.25, and H to O within 1.3.", "film's_making": "The film is modelled by 8 cubic, periodic and stoichiometric cells of 180 atoms, with no surface and no hydrogen of their own. A learned potential cooled each from a melt, at 10 K/ps from 1,900 to 700 K, at no pressure. r²SCAN relaxed the cells to zero pressure, though a cube keeps a shear stress of about 1 GPa, and aged them: it put a vacancy (neutral, and +2) or a proton at each O, or a hydride beside each metal atom, relaxed, undid that and relaxed again, and kept any form that was over 0.04 eV lower with no O–O or metal–metal bond. A wider search can still find lower ones. A sputtered or ALD film isn't made so, and its structure may differ.", "known_errors": "Such a form is almost never the stable one, and many sites have none. Of about 2,100, 99% lay over the mean of the two neighbouring charges in HSE06, and a neutral H atom by 1.7 to 3.2 eV. In eight small radicals in r²SCAN, each element's largest principal values were on average within 3% of those of PySCF with all electrons. In another, whose spin lies in a p orbital of O, r²SCAN's isotropic part there was 50% too large, and HSE06's 4%. At a Zn with spin in its d shell, the core's term that is left out can exceed the isotropic coupling. In six defects' cells in r²SCAN, four k-points moved the largest isotropic coupling by at most 3%, though in three the gap closed, so a larger cell, which wasn't tried, might not hold the electron so. LAK's and HSE06's values are at r²SCAN's structure, and would differ at their own. No second code has repeated a film.", "lab_check": "Against the largest principal values at ten nuclei, of interstitial Zn in ZnSe, H in CaF₂, muonium in MgO and the radicals ZnH, GaO and InO, HSE06's median miss was 5%, with eight within 30%, which passes our bars of 15% and three quarters. r²SCAN's was 5%, and LAK's 6%. But the only Ga and In among them, in GaO and InO, were 46 and 68% too small in HSE06, 30 and 44% in r²SCAN, and 10 and 12% in LAK. We found no measured coupling of a vacancy, or in a film.", "series": "Hyperfine couplings: single H atoms in oxygen vacancies in amorphous In–Ga oxide (In:Ga = 1:5)", "cell": {"name": "cell 8, site 99", "atoms_with_no_defect": "In12 Ga60 O108", "side_Å": 12.98, "film's_density_g/cm³": 5.5}, "charge": "0", "hydrogen_is": "H on metal", "metals_about_the_vacant_site_in_the_perfect_film": "InGa2", "about_this_form": ["This form is a separate and much higher structure, and not the next lower charge's form with one electron fewer."], "electrons": "one more than O²⁻, OH⁻, H⁻ and H₂ need", "energy_over_the_mean_of_the_two_neighbouring_charges'_forms_in_HSE06_in_dft,_which_is_positive_if_this_form_is_never_the_stable_one_eV": 2.35, "spin's_spread": {"r²SCAN": 0.046, "LAK": 0.047, "HSE06": 0.042}, "atom_with_the_most_spin_in_its_sphere": {"r²SCAN": "In 9", "LAK": "In 9", "HSE06": "In 9"}, "nuclei,_which_are_any_H_and_the_atoms_with_the_most_spin_or_contact_density": [{"nucleus": "¹H of atom 179", "neighbours_(and_how_many_O_each_metal_has)": "Ga at 1.72 Å (4 O), In at 1.84 Å (4 O); nearest O at 2.38 and 2.42 Å", "spin_in_s,_p_and_d": {"r²SCAN": "0.001 0.000 0.000", "LAK": "0.001 0.000 0.000", "HSE06": "0.001 0.000 0.000"}, "isotropic_coupling_MHz": {"r²SCAN": 3.1, "LAK": 2.6, "HSE06": 2.4}, "principal_values_MHz": {"r²SCAN": [2.3, 2.5, 4.6], "LAK": [1.7, 2.0, 4.1], "HSE06": [1.6, 1.8, 4.0]}}, {"nucleus": "¹¹⁵In of atom 9", "neighbours": "O at 2.09, 2.10, 2.11 and 2.54 Å; nearest metal Ga at 3.17 Å", "from_the_defect_Å": 1.84, "in_the_perfect_film": "O at 2.02, 2.05, 2.05 and 2.08 Å; nearest metal Ga at 3.21 Å", "moved_from_there_Å": 0.37, "spin_in_s,_p_and_d": {"r²SCAN": "0.091 0.069 0.005", "LAK": "0.093 0.074 0.003", "HSE06": "0.102 0.069 0.006"}, "isotropic_coupling_MHz": {"r²SCAN": 2754, "LAK": 2614, "HSE06": 2849}, "principal_values_MHz": {"r²SCAN": [2682, 2683, 2898], "LAK": [2538, 2540, 2764], "HSE06": [2772, 2774, 3002]}}, {"nucleus": "⁶⁹Ga of atom 53", "neighbours": "O at 1.78, 1.79 and 1.87 Å; nearest metal Ga at 2.73 Å", "from_the_defect_Å": 1.78, "in_the_perfect_film": "O at 1.80, 1.80, 1.85 and 1.93 Å; nearest metal Ga at 2.74 Å", "moved_from_there_Å": 0.16, "spin_in_s,_p_and_d": {"r²SCAN": "0.024 0.052 0.018", "LAK": "0.022 0.049 0.017", "HSE06": "0.023 0.052 0.018"}, "isotropic_coupling_MHz": {"r²SCAN": 440, "LAK": 421, "HSE06": 415}, "principal_values_MHz": {"r²SCAN": [397, 405, 517], "LAK": [376, 383, 504], "HSE06": [373, 381, 493]}}, {"nucleus": "¹⁷O of atom 132", "neighbours_(and_how_many_O_each_metal_has)": "Ga at 1.79 Å (3 O), Ga at 2.07 Å (5 O), In at 2.13 Å (4 O)", "from_the_defect_Å": 2.61, "in_the_perfect_film": "Ga at 1.80 Å (4 O), Ga at 2.04 Å (5 O), In at 2.18 Å (5 O)", "moved_from_there_Å": 0.37, "spin_in_s,_p_and_d": {"r²SCAN": "0.002 0.065 0.000", "LAK": "0.003 0.070 0.000", "HSE06": "0.002 0.060 0.000"}, "isotropic_coupling_MHz": {"r²SCAN": -19.7, "HSE06": -16.5}, "principal_values_MHz": {"r²SCAN": [-6.4, -6.8, -45.9], "LAK": [-9.6, -10.0, -48.9], "HSE06": [-4.1, -4.6, -40.9]}}, {"nucleus": "¹⁷O of atom 153", "neighbours_(and_how_many_O_each_metal_has)": "Ga at 1.84 Å (4 O), Ga at 1.88 Å (5 O), In at 2.09 Å (4 O)", "from_the_defect_Å": 2.92, "in_the_perfect_film": "Ga at 1.82 Å (4 O), Ga at 1.85 Å (5 O), In at 2.05 Å (4 O)", "moved_from_there_Å": 0.12, "spin_in_s,_p_and_d": {"r²SCAN": "0.006 0.059 0.000", "LAK": "0.006 0.061 0.000", "HSE06": "0.006 0.057 0.000"}, "isotropic_coupling_MHz": {"r²SCAN": -52.8, "LAK": -54.9, "HSE06": -53.0}, "principal_values_MHz": {"r²SCAN": [-40.9, -41.1, -76.3], "LAK": [-43.4, -43.7, -77.7], "HSE06": [-41.3, -41.5, -76.1]}}, {"nucleus": "¹¹⁵In of atom 2", "neighbours": "O at 2.04, 2.09, 2.11, 2.13 and 2.24 Å; nearest metal Ga at 2.90 Å", "from_the_defect_Å": 3.34, "in_the_perfect_film": "O at 2.07, 2.13, 2.14, 2.14 and 2.16 Å; nearest metal Ga at 2.93 Å", "moved_from_there_Å": 0.22, "spin_in_s,_p_and_d": {"r²SCAN": "-0.002 -0.002 0.000", "LAK": "-0.002 -0.002 0.000", "HSE06": "-0.002 -0.002 0.000"}, "isotropic_coupling_MHz": {"r²SCAN": -39.9, "LAK": -42.1, "HSE06": -39.0}, "principal_values_MHz": {"r²SCAN": [-39.0, -39.7, -41.1], "LAK": [-41.2, -41.7, -43.5], "HSE06": [-37.5, -39.1, -40.3]}}, {"nucleus": "⁶⁹Ga of atom 68", "neighbours": "O at 1.85, 1.85, 1.85 and 1.90 Å; nearest metal In at 2.95 Å", "from_the_defect_Å": 2.27, "in_the_perfect_film": "O at 1.88, 1.90, 1.90, 1.92 and 2.13 Å; nearest metal Ga at 2.88 Å", "moved_from_there_Å": 0.41, "spin_in_s,_p_and_d": {"r²SCAN": "-0.001 -0.001 0.003", "LAK": "-0.002 -0.002 0.003", "HSE06": "-0.001 0.000 0.003"}, "isotropic_coupling_MHz": {"r²SCAN": -27.3, "LAK": -37.5, "HSE06": -24.9}, "principal_values_MHz": {"r²SCAN": [-23.1, -29.1, -29.7], "LAK": [-33.5, -39.3, -39.8], "HSE06": [-20.0, -27.0, -27.5]}}], "ESR_pattern's_standard_deviation_mT": {"whole": {"r²SCAN": 283.4, "LAK": 269.0, "HSE06": 293.1}, "without_the_nucleus_that_adds_most": {"r²SCAN": 18.4, "LAK": 17.8, "HSE06": 17.4}}, "run_times": ["r²SCAN single point with spin, and hyperfine couplings, in VASP (180 atoms): 1,260 s on 16 vCPUs (AMD EPYC).", "LAK single point with spin, and hyperfine couplings, in VASP (180 atoms): 1,952 s on 16 vCPUs (AMD EPYC).", "HSE06 single point with spin, and hyperfine couplings, in VASP (180 atoms): 4,890 s on 32 vCPUs (AMD EPYC)."]}